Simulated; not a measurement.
{"film": "amorphous InGaZnO₄", "defect": "an oxygen vacancy", "method": "Plane-wave PAW DFT in VASP 6.6.1, with the potentials In_d, Ga_d_GW, Zn, O and H, at 450 eV, in a periodic amorphous cell of about 72 metal atoms, made self-consistent at the one k-point (¼, ¼, ¼). Each run begins with a rough one in PBEsol, which in a charged cell gives a BRMIX warning, as it starts from neutral atoms. Every run is a single point at a structure that r²SCAN relaxed in our DFT code, in a cell that a learned potential had quenched. A defect's structure is a minimum from a search about one site. It needn't be the lowest there, nor its charge the stable one. The cell has one defect for about 100 O, and a uniform background cancels any charge. Its O are matched to the perfect film's by the least movement, which also names any vacant site, and a distance from the defect is from the nearest of that site and its H. r²SCAN and LAK are meta-GGAs, and HSE06 is a screened hybrid. A shift is a core electron's binding energy, as XPS sees it, less its element's mean in the perfect cell. An initial-state shift has no hole, and is that of the depth of r²SCAN's 1s level, for the metals too. A shift with the hole comes from the cost in total energy of taking an electron from one atom's O 1s, In 3d, Ga 2p or Zn 2p shell and out of the cell, while the valence electrons relax, without spin, and the atoms and the other core electrons are held. That cost less the 1s level's depth is set against its mean over eight O, or two atoms of that metal, drawn at random from the perfect cell, and the difference is added to the initial-state shift. A defect's cell is aligned with the perfect one on the levels of the half of the atoms that lie furthest from the defect. The atoms described are any hydroxyl's O, the nearest metal to any H on metal and, where electrons are trapped, the nearby metal or pair of metals whose spheres gain most s electrons in r²SCAN. Beside an H, those must also match the metals that hold the electrons in our DFT code. If that leaves no O or no metal, the most changed one is added, which is that within 4 Å whose 1s level the defect moves most, up or down. In, Ga and Zn count as bonded to O within 2.65, 2.35 and 2.5 Å, and to H within 2.45, 2.2 and 2.25, and H to O within 1.3.", "film's_making": "The film is modelled by 8 cubic, periodic and stoichiometric cells of 168 atoms, with no surface and no hydrogen of their own. A learned potential cooled each from a melt, at 10 K/ps from 1,900 to 700 K, at no pressure. r²SCAN relaxed the cells to zero pressure, though a cube keeps a shear stress of about 1 GPa, and aged them: it put a vacancy (neutral, and +2) or a proton at each O, or a hydride beside each metal atom, relaxed, undid that and relaxed again, and kept any form that was over 0.04 eV lower with no O–O or metal–metal bond. A wider search can still find lower ones. A sputtered or ALD film isn't made so, and its structure may differ.", "known_errors": "An initial-state shift can have the wrong sign beside a defect: in our first 450 or so defects, r²SCAN's hole added 0.4 to 1.0 eV at a hydroxyl, and took 0.3 to 1.0 eV from a metal with trapped electrons, 0.2 ± 0.1 from a hydride's metal and 0.1 ± 0.2 from an O beside a vacancy. Beside a charged defect that was alone, with no free carriers, the shifts would be roughly 0.2 eV higher for each positive charge and lower for each negative one, which can be 100% of them, and that isn't added. The few drawn atoms leave the zero of the shifts with a hole unsure by about 0.04 eV, or 8% of a shift of 0.5 eV. In five defects' cells, a cutoff of 600 eV or four k-points moved r²SCAN's shifts by at most 0.01 eV, or 2% of their mean size. Between gases, such shifts were within about 5% of those of PySCF with all electrons, though each metal had only two or three gases. No larger cell was tried, and no second code has repeated a film.", "lab_check": "Against hydroxyls' measured O 1s shifts in eight crystalline hydroxides and oxyhydroxides, r²SCAN's were 14% (0.16 eV) off on average, mostly too small, which passes our bar of 25%. LAK's and HSE06's were 12% off. In amorphous InGaZnO₄, ZnGa₂O₄ and ZnAl₂O₄, seven separations of O 1s from a metal's line, less the same in that metal's own oxide, were 92% (0.23 eV) off in r²SCAN, which misses that bar, though the sources themselves scatter by 0.1 to 0.3 eV. The shifts of metal–metal bonds in GaSe and InSe had the right sign and were 33% too small, but are too few for a test. No shift at a vacancy or a hydride was checked.", "series": "XPS shifts: oxygen vacancies in amorphous InGaZnO₄", "cell": {"name": "cell 5, site 92", "atoms_with_no_defect": "In24 Ga24 Zn24 O96", "side_Å": 12.84, "film's_density_g/cm³": 5.84}, "charge": "+2", "metals_about_the_vacant_site_in_the_perfect_film": "In3Ga", "atoms_within_4_Å_of_the_defect_or_described_below,_by_their_numbers_in_this_cell,_xyz_in_Å": "the vacant site: 0.00 0.00 0.00; In 12: 0.29 1.50 1.52; Ga 32: 1.29 -1.15 -1.61; In 4: -1.69 -1.30 1.05; O 76: -0.03 -0.10 -2.42; O 105: -1.00 2.24 -0.04; In 23: -1.69 0.99 -1.65; O 165: -1.40 0.51 2.20; O 152: -2.79 0.24 -0.02; O 77: 0.89 -2.63 -0.63; O 135: 0.09 -2.04 2.01; O 117: 2.58 0.15 -1.27; O 154: 2.16 2.17 0.67; O 85: -2.15 -2.38 -0.77; O 142: 1.32 0.32 3.05; Ga 47: 2.48 2.02 -1.20; Zn 58: -2.85 1.72 1.42; O 146: 1.07 2.97 -1.92; Ga 31: 0.27 -1.17 3.62; Zn 53: 1.65 -3.22 1.22", "atoms": [{"line": "O 1s of atom 76", "is": "the most changed O within 4 Å", "neighbours_(and_how_many_O_each_metal_has)": "Ga at 1.87 Å (4 O), Ga at 1.90 Å (4 O), In at 2.13 Å (5 O)", "from_the_defect_Å": 2.42, "in_the_perfect_film": "Ga at 1.83 Å (4 O), Ga at 1.89 Å (4 O), In at 2.16 Å (6 O)", "moved_from_there_Å": 0.22, "initial-state_shift_in_r²SCAN_eV": 1.1, "of_which_the_change_from_the_perfect_film_eV": 0.66, "shift_with_the_hole_eV": {"r²SCAN": 1.12, "LAK": 1.18, "HSE06": 1.2}}, {"line": "In 3d of atom 23", "is": "the most changed metal within 4 Å", "neighbours": "O at 2.10, 2.11, 2.13, 2.16 and 2.35 Å; nearest metal Ga at 3.27 Å", "from_the_defect_Å": 2.56, "in_the_perfect_film": "O at 2.11, 2.15, 2.16, 2.17, 2.27 and 2.56 Å; nearest metal Ga at 3.10 Å", "moved_from_there_Å": 0.52, "initial-state_shift_in_r²SCAN_eV": 0.84, "of_which_the_change_from_the_perfect_film_eV": 0.42, "shift_with_the_hole_eV": {"r²SCAN": 0.74, "LAK": 0.77, "HSE06": 0.8}}], "other_atoms_within_4_Å": {"columns": "the atom (and its neighbours), its distance from the defect in Å, its initial-state shift in r²SCAN, and the change in that from the perfect film, in eV", "rows": ["In 12 (5 O, was 6 O) 2.15 0.27 0.39", "Ga 32 (4 O) 2.36 0.70 0.38", "In 4 (5 O, was 6 O) 2.37 0.18 0.41", "O 105 (In3Zn) 2.46 0.45 0.32", "O 165 (In2Zn, was In2Zn2) 2.66 -0.36 0.20", "O 152 (In3Zn) 2.80 -0.02 0.49", "O 77 (GaZn3) 2.85 0.45 -0.01", "O 135 (InGaZn) 2.87 -0.06 0.27", "O 117 (Ga2Zn) 2.88 0.43 -0.08", "O 154 (InGa2) 3.14 0.42 0.17", "O 85 (InGaZn2) 3.30 0.29 0.26", "O 142 (In2GaZn) 3.33 0.65 -0.04", "Ga 47 (4 O) 3.42 -0.18 -0.27", "Zn 58 (5 O) 3.62 0.28 0.35", "O 146 (In2Ga, was In3Ga) 3.70 -0.10 -0.55", "Ga 31 (4 O) 3.82 -0.08 0.01", "Zn 53 (5 O) 3.82 0.21 -0.04"]}, "initial-state_shifts_in_r²SCAN_of_the_cell's_95_O": {"mean_change_from_the_perfect_film_of_the_11_within_4_Å_eV": 0.16, "greatest_eV": {"here": 1.1, "at_the_same_sites_in_the_perfect_film": 0.68}, "number_over_+0.8_eV": {"here": 1, "at_the_same_sites_in_the_perfect_film": 0}}, "rough_addition_to_the_shifts_beside_the_defect_if_it_were_alone,_with_no_background_or_free_carriers,_as_a_point_charge_in_the_film's_calculated_static_permittivity_eV": 0.4, "mean_seconds_for_one_hole_on_16_vCPUs,_with_the_last_two_starting_from_r²SCAN's_orbitals": {"the start in PBEsol": 235, "r²SCAN": 411, "LAK": 389, "HSE06": 2382}, "run_times": ["r²SCAN ground state, with core levels and field gradients, in VASP, 2 runs (167 to 168 atoms): 502 to 568 s each on 16 vCPUs (AMD EPYC, Intel Xeon).", "single points with a core hole in r²SCAN, then LAK, then HSE06, in VASP, 2 runs (167 atoms): 2,404 to 4,435 s each on 16 vCPUs (AMD EPYC, Intel Xeon).", "LAK ground state, with core levels and field gradients, in VASP (167 atoms): 887 s on 16 vCPUs (Intel Xeon).", "HSE06 ground state, with core levels and field gradients, in VASP (167 atoms): 3,175 s on 16 vCPUs (Intel Xeon)."]}